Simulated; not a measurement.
{"formula": "MnMoSe4", "space_group": "Cm", "property": "effective masses", "method": {"name": "r²SCAN+rVV10 without spin–orbit coupling or phonons, as the bare bands' conductivity masses, averaged over each edge's carriers at 300 K", "program": "The DFT code and BoltzTraP2 26.3.1", "known_error": "Our tests don't cover masses that fail their checks, or that are from a gap under 0.1 eV."}, "notes": ["Carrier masses, by BoltzTraP2 on the DFT code's bands in r²SCAN+rVV10 without spin–orbit coupling, whose gap is 0.06 eV. They are averaged over the carriers in all of a band edge's valleys at 300 K, with one relaxation time. The figures in these notes are only a guide, and aren't given as values.", "The remaining notes are on the crystal's structure and ground state.", "r²SCAN+rVV10 can choose the wrong magnetic order, or give one to a crystal that really has none."], "caution": "Some of these results are doubtful; see the notes after them.", "structure": {"cell": {"a": 13.522, "b": 3.405, "c": 6.005, "beta": 114.5}, "sites": [["Mn", "2a", 0, 0, 0], ["Mo", "2a", 0.495, 0, 0.5567], ["Se", "2a", 0.111, 0, 0.452], ["Se", "2a", 0.3868, 0, 0.0783], ["Se", "2a", 0.631, 0, 0.9896], ["Se", "2a", 0.8607, 0, 0.5756]], "relaxed_in": "r²SCAN+rVV10", "starting_structure": "a calculated one from the Alexandria database"}, "values": {"electron_mass_mₑ": null, "hole_mass_mₑ": null}, "ground_state": {"method": "r²SCAN+rVV10", "program": "dft", "energy_above_hull_meV_per_atom": 158, "magnetic_order": "antiferromagnetic"}, "notes_on_the_results": {"notes": ["Electrons: 0.56 mₑ along b, 0.77 at 4° from c and 1.59 at 4° from the normal to the bc plane, with a harmonic mean of 0.81. Within the layers the mass runs from 0.56 mₑ along b to 0.77 along c, with a harmonic mean of 0.65. Their density-of-states mass, with all bands and valleys, is 1.43 mₑ. At the edge's own wavevector, the next band of its spin lies 0.41 eV higher. Among the states within 0.1 eV of the edge, that vertical distance falls to about 0.02 eV.", "Holes: 0.35 mₑ along b, 0.54 at 16° from [10−1] and 2.00 at 28° from [101], with a harmonic mean of 0.57. Within the layers the mass runs from 0.35 mₑ along b to 0.66 along c, with a harmonic mean of 0.46. Their density-of-states mass, with all bands and valleys, is 1.83 mₑ. At the edge's own wavevector, the next band of its spin lies 0.42 eV lower. Among the states within 0.1 eV of the edge, that vertical distance falls to about 0.21 eV.", "The magnetic cell is twice as large as the crystal's primitive cell. That folds the bands, so the next band can be the same one, brought from another wavevector.", "With a gap under 0.1 eV the masses are unsure, since a slight error in the levels could close it, or change a light mass greatly.", "The remaining notes are on the crystal's structure and ground state.", "The crystal's relaxation moved far from the starting structure.", "Calculated moments can open a gap as narrow as this crystal's in one that is really a metal, as r²SCAN's do in TaSe₂, though a real gap may also be wider."]}, "run_times": {"this_property": ["r²SCAN+rVV10 single point with band energies, 7 runs (12 atoms, 240 k-points, spin-polarised): from 20 s (bands at 2 k-points) to 1.9 min (bands at 320 k-points) on 16 vCPUs, summing to 7.2 min.", "BoltzTraP2, band interpolation and Boltzmann transport (12 atoms, 10 bands, 633 irreducible k-points): 37 s on 4 vCPUs (Intel Xeon).", "Together these used 2.0 vCPU-hours."]}}